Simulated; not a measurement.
{"formula": "LiNbO3", "space_group": "Amm2", "property": "electric field gradients and quadrupole couplings", "method": {"name": "r²SCAN", "program": "dft", "known_error": "In our tests on 74 crystals, 83 quadrupole couplings of various elements lay typically 10% from the measured ones, and within 25% four times in five, though small ones can be far off."}, "notes": ["The gradients are for atoms at rest. Vzz is the tensor's principal value of largest size. A coupling is the size of eQVzz/h, for the isotope's tabulated quadrupole moment Q (Stone, IAEA, INDC(NDS)-0833, 2021). A site's number counts its element's sites in the structure's order.", "The remaining notes are on the crystal's structure and ground state.", "The gap in r²SCAN is typically 20 to 30% too narrow, by our tests."], "caution": "Some of these results are doubtful; see the notes after them.", "structure": {"cell": {"a": 3.881, "b": 7.664, "c": 8.049}, "sites": [["Li", "2a", 0, 0, -0.0022], ["Li", "2a", 0, 0, 0.5], ["Nb", "4e", 0.5, 0.2438, 0.6594], ["O", "2b", 0.5, 0, 0.1682], ["O", "2b", 0.5, 0, 0.5712], ["O", "4d", 0, 0.2478, 0.6114], ["O", "4e", 0.5, 0.1931, 0.877]], "relaxed_in": "r²SCAN", "starting_structure": "a calculated one from the Alexandria database"}, "values": {"sites": {"Li1": {"Vzz_1e21_V_per_m2": -0.13, "asymmetry": 0.55, "isotope": "7Li", "quadrupole_coupling_size_MHz": 0.126, "highest_NQR_line_MHz": 0.066}, "Li2": {"Vzz_1e21_V_per_m2": 0.24, "asymmetry": 0.62, "isotope": "7Li", "quadrupole_coupling_size_MHz": 0.227, "highest_NQR_line_MHz": 0.121}, "Nb": {"Vzz_1e21_V_per_m2": 4.27, "asymmetry": 0.33, "Vzz_axis": "towards a neighbouring O", "isotope": "93Nb", "quadrupole_coupling_size_MHz": 33.1, "highest_NQR_line_MHz": 5.46}, "O1": {"Vzz_1e21_V_per_m2": -2.07, "asymmetry": 0.56, "isotope": "17O", "quadrupole_coupling_size_MHz": 1.28, "highest_NQR_line_MHz": 0.365}, "O2": {"Vzz_1e21_V_per_m2": -2.67, "asymmetry": 0.99, "isotope": "17O", "quadrupole_coupling_size_MHz": 1.65, "highest_NQR_line_MHz": 0.438}, "O3": {"Vzz_1e21_V_per_m2": -2.84, "asymmetry": 0.95, "isotope": "17O", "quadrupole_coupling_size_MHz": 1.76, "highest_NQR_line_MHz": 0.469}, "O4": {"Vzz_1e21_V_per_m2": -0.96, "asymmetry": 0.28, "isotope": "17O", "quadrupole_coupling_size_MHz": 0.592, "highest_NQR_line_MHz": 0.175}}}, "measured": ["Measured on LiNbO3 (R3c): quadrupole coupling 22.02 MHz (for Nb, for ⁹³Nb)."], "ground_state": {"method": "r²SCAN", "program": "dft", "energy_above_hull_meV_per_atom": 81, "magnetic_order": "none"}, "notes_on_the_results": {"notes": ["By Löwdin's projections, Nb's d orbitals hold 3.08 electrons, and dxy + dx²−y² − (dxz + dyz)/2 − dz² is −0.13, with z along the axis of Vzz. These counts move charge from anions to cations, so they compare only between sites with like neighbours, and to about 0.03 electron. A positive imbalance makes Vzz more positive, but uneven p orbitals, which aren't counted, often outweigh it.", "Where the asymmetry is near 1, Vzz's sign and axis say little.", "The remaining notes are on the crystal's structure and ground state.", "The crystal lies 81 meV per atom above another structure of this formula, a measured one (COD 2101175) in space group R3c."]}, "run_times": {"this_property": ["r²SCAN single point with electric field gradients (10 atoms, 300 k-points): 27 s on 4 vCPUs (Intel Xeon).", "r²SCAN single point (10 atoms, 300 k-points): 13 s on 4 vCPUs (AMD EPYC).", "Together these used 2.7 vCPU-minutes."]}}